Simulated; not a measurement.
{"formula": "LaV0.875Ti0.125O3", "space_group": "Pnma", "property": "random alloy", "of": {"alloy": "LaV1-xTixO3", "x": 0.125}, "method": {"name": "r²SCAN+U (U = 1 eV on V and 1.4 eV on Ti) on a special quasirandom cell of 80 atoms, at 0 K and without the entropy of mixing", "program": "The DFT code, and icet 4.0 for the arrangement", "known_error": "We have no test on such alloys, and in our tests on eight alloys of two metals, the mixing energy missed the measured or fitted one by 17 meV per atom on average, and by 48 in Cu–Au."}, "notes": ["In our tests two codes' mixing energies differed by up to 1.3 meV per atom, which here would be 0.06 eV in the interaction parameter.", "r²SCAN+U can choose the wrong magnetic order for an end member, or give one to a crystal that really has none.", "The cell holds only 2 Ti atoms, so it is a rough stand-in for a random alloy.", "The distances are means over each shared site's 6 nearest atoms.", "The formation energy is relative to double hcp La, V's fitted energy, Ti's fitted energy and O₂'s fitted energy."], "caution": "Some of these results are doubtful; see the notes after them.", "values": {"mixing_energy_meV_per_atom": -3.7, "interaction_parameter_eV_per_shared_site": -0.167, "formation_energy_eV_per_atom": -3.309, "net_spin_moment_μB_per_atom": null, "mean_sizes_of_spin_moments_in_atomic_spheres_μB": {"V": 1.58}, "density_g_per_cm3": 6.45, "volume_Å3_per_atom": 12.22, "volume_above_vegards_law_percent": 0.2, "mean_nearest_neighbour_distances_Å": {"V–O": 2.02, "Ti–O": 1.96}}, "structure": {"cell": {"a": 5.568, "b": 7.917, "c": 5.546}, "sites": [["La", "4c", 0.0332, 0.25, 0.4932], [{"V": 0.875, "Ti": 0.125}, "4a", 0, 0, 0], ["O", "4c", 0.4845, 0.25, 0.5763], ["O", "8d", 0.2154, 0.5412, 0.7155]], "relaxed_in": "r²SCAN+U", "starting_structure": "one between the relaxed LaVO3 and LaTiO3, both begun in the structure of LaVO3, which is a measured one from the Crystallography Open Database"}, "ground_state": {"method": "r²SCAN+U", "program": "dft", "energy_above_hull_meV_per_atom": 3}, "notes_on_the_results": {"notes": ["The cell has no gap in r²SCAN+U, so HSE06 wasn't run.", "Among measured and predicted phases the hull is of LaVO3 (Pnma) and La2TiVO6 (P2_1/c), and lies 7 meV per atom below the end members in this structure, from which the mixing energy is taken.", "The mixing energy takes the end members on the cell's own k-points, and would be −3.7 meV per atom with them on their usual meshes. In our tests on small cells of metals, the k-points left errors of up to 4 meV per atom in the mixing energy.", "The cell's spins were started in the antiferromagnetic order that was found for LaVO3, with its ions' orbitals filled as in the end members. No other start was tried, so a lower state may exist, and a real alloy's spins may be disordered. The mixing energy is taken from each end member's own lowest state, which for LaTiO3 is antiferromagnetic.", "The cell's net moment of 0.07 μB per atom doesn't count as a value, since it depends on how this one arrangement shares the atoms between the two directions of spin.", "The cell comes out as a metal with its U, which suits insulators: a U favours moments, and an order of charges or orbitals that would open a gap can be missed.", "A U can give moments to a compound with one d electron that really has none, as it does the metal SrVO₃, and VO₂, whose ions really pair. An end member here has similarly small moments, so the alloy's values may share that doubt.", "The structure is the supercell's average, in LaVO3's symmetry, and the atoms lie up to 0.10 Å from its sites. A learned potential took the relaxation's first steps, and DFT finished it."]}, "run_times": {"this_property": ["r²SCAN+U single point, 10 runs (20 atoms): from 9 s (36 k-points, light settings) to 75 s (36 k-points, spin-polarised) on 4 vCPUs, summing to 5.2 min.", "r²SCAN+U single point, 17 runs (spin-polarised, light settings): from 11 s (20 atoms, 36 k-points) to 28 s (40 atoms, 16 k-points) on 16 vCPUs, summing to 5.8 min.", "r²SCAN+U search for the lowest filling of the orbitals, 6 runs (20 atoms, spin-polarised, light settings): from 71 s to 5.2 min (both of those: 18 k-points) on 4 vCPUs, summing to 14 min.", "r²SCAN+U relaxation, 4 runs (20 atoms, 36 k-points, spin-polarised): from 51 s (5 steps) to 4.1 min (14 steps) on 4 vCPUs (Intel Xeon), summing to 7.8 min.", "r²SCAN+U relaxation, 2 runs (20 atoms, 150 k-points, spin-polarised, 2 steps): 4 to 8 s each on one H100 GPU.", "r²SCAN+U single point with band energies (20 atoms, 150 k-points, bands at 144 k-points, spin-polarised): 49 s on 16 vCPUs (Intel Xeon).", "r²SCAN+U single point with band energies, 2 runs (20 atoms, 150 k-points, spin-polarised): 47 s (bands at 30 k-points) and 94 s (bands at 52 k-points) on 4 vCPUs.", "The learned potential PET-MAD, first guess at the structure, which DFT may not use (20 atoms): 12 s on 4 vCPUs (AMD EPYC).", "r²SCAN+U single point, 7 runs (20 atoms): from 26 s (72 k-points, light settings) to 94 s (36 k-points, spin-polarised) on 4 vCPUs (Intel Xeon), summing to 5.7 min.", "r²SCAN+U single point, 31 runs (spin-polarised): from 8 s (20 atoms, 80 k-points, light settings) to 39 min (80 atoms, 48 k-points) on 16 vCPUs, summing to 60 min.", "r²SCAN+U single point (80 atoms, 5×5×5 k-mesh, spin-polarised): 43 min on 32 vCPUs (Intel Xeon).", "r²SCAN+U relaxation, 7 runs (spin-polarised): from 16 s (20 atoms, 36 k-points, 6 steps) to 11 min (80 atoms, 12 k-points, 7 steps) on 16 vCPUs, summing to 17 min.", "r²SCAN+U single point with band energies, 2 runs (20 atoms, 150 k-points, spin-polarised): 33 s (bands at 43 k-points) and 47 s (bands at 96 k-points) on 16 vCPUs (Intel Xeon).", "The learned potential PET-OMat, relaxations of the shaken end members, with the choice of their supercell (80 atoms): 42 s on 4 vCPUs (AMD EPYC).", "icet and the learned potential PET-OMat, search for a special quasirandom structure, and its relaxation to start DFT from (80 atoms): 57 s on 4 vCPUs (AMD EPYC).", "Together these used 48 vCPU-hours and 13 s of an H100.", "Its runs, timed or not, include those on its pure end members."]}}